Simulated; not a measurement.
{"formula": "Sr2Mg2Bi3", "space_group": "C2/m", "property": "refractive index and optical absorption", "method": {"name": "r²SCAN+rVV10 by independent particles, moved to HSE06's gap, without excitons, local fields, phonons or spin–orbit coupling", "program": "dft", "known_error": "In our test on PbTe, whose gap spin–orbit coupling nearly closes, this method falsely made it a solar cell of 28% efficiency."}, "notes": ["If p, d or f levels of Bi form a band edge, spin–orbit coupling mixes them, which can brighten a weak or forbidden transition, though not one that parity forbids, and can shrink the spread between polarisations.", "The onsets share the error of HSE06's gap. In our tests on 56 compounds of Tl, Pb or Bi, HSE06 without spin–orbit coupling missed the measured gap by 0.5 eV on average, and was usually too wide.", "Coordinates of k are in the reciprocal axes of the conventional cell.", "The remaining notes are on the crystal's structure and ground state.", "The ground state's two gaps alone don't show whether spin–orbit coupling has inverted the bands.", "Without spin–orbit coupling, the gap in r²SCAN+rVV10 of a compound of Pb, Bi or Po can be far wider than the real one, as it is in PbTe and Bi₂Te₃.", "With spin–orbit coupling a gap in r²SCAN+rVV10 is usually too narrow, unless the bands are inverted, so it needn't be nearer the real one than the gap without."], "caution": "Some of these results are doubtful; see the notes after them.", "structure": {"cell": {"a": 17.632, "b": 4.819, "c": 13.304, "beta": 125.75}, "sites": [["Sr", "4i", 0.1046, 0, 0.4544], ["Sr", "4i", 0.2348, 0, 0.8332], ["Mg", "4i", 0.0854, 0, 0.1576], ["Mg", "4i", 0.4587, 0, 0.1839], ["Bi", "4i", 0.1217, 0, 0.9691], ["Bi", "4i", 0.3408, 0, 0.6847], ["Bi", "4i", 0.4122, 0, 0.3682]], "relaxed_in": "r²SCAN+rVV10", "starting_structure": "a calculated one from the Alexandria database"}, "values": {"refractive_index_at_long_wavelengths": 3.49, "electronic_permittivity": 12.2, "refractive_index_at_589_nm": 3.83, "refractive_index_at_589_nm_by_polarisation": {"at 60° from c": 3.68, "along b": 3.84, "at 25° from a": 3.98}, "birefringence_at_long_wavelengths": 0.393, "birefringence_at_589_nm": 0.298, "abbe_number": null, "onset_of_direct_absorption_at_1_per_μm_eV": 0.84, "onset_above_band_gap_eV": 0.36, "onset_of_direct_absorption_at_10_per_μm_eV": 1.42, "direct_absorption_at_589_nm_per_μm": 14, "efficiency_of_an_ideal_solar_cell_0.5_μm_thick_by_direct_absorption_percent": 11.1}, "ground_state": {"method": "r²SCAN+rVV10", "program": "dft", "energy_above_hull_meV_per_atom": 14, "magnetic_order": "none"}, "notes_on_the_results": {"notes": ["Spin–orbit coupling takes much of HSE06's gap, so this spectrum, which lacks it, may be far from the real one.", "Every transition is moved up by 0.15 eV, which makes the least direct gap 0.56 eV, as in HSE06. The band gap in HSE06 is 0.47 eV, and without phonons nothing is absorbed between the two.", "The transition across r²SCAN+rVV10's least direct gap, at a point near k = (0.27, 0, 0.14), is weak: its Kane energy 2|p|²/m is 0.27 eV, as a mean over polarisations. The first transition at that point whose mean Kane energy is 1 eV or more lies 0.71 eV higher.", "Some polarisation reaches 1 per μm at 0.73 eV, and at 1.13 eV all of them do, a spread of 0.40 eV. The first polarisation lies at 25° from a and the last along b, 90° apart.", "Up to 8 eV, the mean ε₂, smoothed by 0.1 eV, has a peak of 19 at 3.7 eV.", "Light of 589 nm lies above the direct gap, so the index there is the real part of a complex one, which we haven't tested and which can change fast with the wavelength. The mean index rises by 0.5882 from 656 to 486 nm, for an Abbe number of 4.8, which doesn't count, since the crystal absorbs at or near those wavelengths.", "Sunlight (AM1.5G) offers 66.8 mA/cm² above the band gap of 0.47 eV, of which a film 500 nm thick on a mirror, with no reflection at its front, absorbs 55.6 by direct transitions. With only the radiative loss of a perfect absorber with that gap, a film's efficiency would be 11.1%.", "Spin–orbit coupling, which is left out, narrows the least direct gap by 0.44 eV, and may move the onsets by as much. A solar cell's efficiency could be far from this one.", "Spin–orbit coupling may invert these bands, which would make this spectrum's edge false."]}, "run_times": {"this_property": ["HSE06 single point with band energies (14 atoms, 36 k-points, bands at 6 k-points): 24 s on 32 vCPUs (AMD EPYC).", "r²SCAN+rVV10 single point with independent-particle optics (14 atoms, 81 k-points, 185 bands, k·p interpolation between the k-points): 45 s on 16 vCPUs (AMD EPYC).", "r²SCAN+rVV10 single point with independent-particle optics (14 atoms, 81 k-points, 1 k-point for the optics, 39 empty bands): 24 s on 16 vCPUs (AMD EPYC).", "Together these used 31 vCPU-minutes."]}}